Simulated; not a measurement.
{"formula": "Fe2CuAl", "space_group": "F-43m", "property": "band gap", "method": {"name": "HSE06, without phonons or spin–orbit coupling", "program": "dft", "known_error": "In our tests HSE06 closed several narrow gaps, of up to 0.3 eV, and an optical one of 0.75 eV. A zero can also be false where the real crystal has a lower symmetry."}, "notes": ["The remaining notes are on the crystal's structure and ground state.", "r²SCAN puts the magnetic metals Cr, Fe and Co too low in energy beside many of their compounds, so one that has been made can seem unstable, most of all where that element is among its competing phases.", "r²SCAN can give a metal moments that are too large, or that the real one lacks, and can choose the wrong order."], "structure": {"cell": {"a": 5.799}, "sites": [["Fe", "4a", 0, 0, 0], ["Fe", "4c", 0.25, 0.25, 0.25], ["Cu", "4b", 0.5, 0.5, 0.5], ["Al", "4d", 0.75, 0.75, 0.75]], "relaxed_in": "r²SCAN", "starting_structure": "a calculated one from the Open Quantum Materials Database"}, "values": {"band_gap_eV": 0.0}, "ground_state": {"method": "r²SCAN", "program": "dft", "energy_above_hull_meV_per_atom": 81, "band_gap_eV": 0.0, "magnetic_order": "ferromagnetic"}, "notes_on_the_results": {"notes": ["Neither spin has a gap at the Fermi level in HSE06."]}, "run_times": {"this_property": ["HSE06 single point with band energies (4 atoms, 7×7×7 k-mesh, bands at 9 k-points, spin-polarised): 31 s on 16 vCPUs (Intel Xeon).", "HSE06 single point (4 atoms, 7×7×7 k-mesh, spin-polarised): 18 s on 16 vCPUs (Intel Xeon).", "Together these used 13 vCPU-minutes."]}}